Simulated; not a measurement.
{"formula": "SmZnPO", "space_group": "R-3m", "property": "electric field gradients and quadrupole couplings", "method": {"name": "r²SCAN", "program": "our DFT code", "known_error": "In our tests on 74 crystals, 83 quadrupole couplings of various elements lay typically 10% from the measured ones, and within 25% four times in five, though small ones can be far off."}, "notes": ["The gradients are for atoms at rest. Vzz is the tensor's principal value of largest size. A coupling is the size of eQVzz/h, for the isotope's tabulated quadrupole moment Q (Stone, IAEA, INDC(NDS)-0833, 2021).", "Any hyperfine field from the 4f moments of Sm is left out.", "The remaining notes are on the crystal's structure and ground state.", "Sm is calculated as trivalent, with its 4f electrons held in the core, so their moment and levels are left out. Its PAW file is pslibrary's, regenerated with an added f projector that was set by agreement with VASP.", "Sm's empty 4f level may really lie below the conduction band, and narrow the gap.", "The gap in r²SCAN is typically 20 to 30% too narrow, by our tests."], "caution": "The crystal's structure or ground state is in some doubt; see the notes after the results.", "structure": {"cell": {"a": 3.936, "c": 30.774}, "sites": [["Sm", "6c", 0, 0, 0.1192], ["Zn", "6c", 0, 0, 0.3038], ["P", "6c", 0, 0, 0.3863], ["O", "6c", 0, 0, 0.1947]], "relaxed_in": "r²SCAN", "starting_structure": "a calculated one from the Materials Project"}, "values": {"sites": {"Sm": {"Vzz_1e21_V_per_m2": null}, "Zn": {"Vzz_1e21_V_per_m2": 3.08, "asymmetry": 0.0, "Vzz_axis": "along c (towards a neighbouring P)", "isotope": "67Zn", "quadrupole_coupling_size_MHz": 9.1, "highest_NQR_line_MHz": 2.73}, "P": {"Vzz_1e21_V_per_m2": 0.007, "asymmetry": 0.0}, "O": {"Vzz_1e21_V_per_m2": -1.46, "asymmetry": 0.0, "isotope": "17O", "quadrupole_coupling_size_MHz": 0.906, "highest_NQR_line_MHz": 0.272}}}, "ground_state": {"method": "r²SCAN", "program": "our DFT code", "energy_above_hull_meV_per_atom": 0, "magnetic_order_without_4f_moments": "none"}, "notes_on_the_results": {"notes": ["In 10²¹ V/m², Vzz comes out as +1.13 (asymmetry 0.00) at Sm. That isn't given as a value, since the 4f electrons are frozen as a round shell, which leaves out their own gradient.", "The remaining notes are on the crystal's structure and ground state.", "Learned potentials relaxed some other structures of this formula and put them higher, and DFT didn't calculate them, so one may still be lower."]}, "run_times": {"this_property": ["Our DFT code, r²SCAN single point with electric field gradients (8 atoms, 392 k-points): 9 s on 4 vCPUs (AMD EPYC)."]}}